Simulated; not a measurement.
{"formula": "RbZr2(PO4)3", "space_group": "R-3c", "property": "point defect", "of": {"defect": "C on O's site", "site": ["O", "36f", 0.0548, 0.2143, 0.2009]}, "method": {"name": "DD-RSH-CAM supercell at one k-point, with the atoms held where r²SCAN left them after a search in PBEsol, and corrected for its size", "program": "VASP 6.6.1, with our DFT code for the band gap and the permittivities, and pydefect 0.10.1 for the correction", "known_error": "Four deep acceptors' levels were 0.4 to 1.2 eV deeper than measured."}, "notes": ["The remaining notes are on the crystal's structure and ground state.", "The gap in r²SCAN is typically 20 to 30% too narrow, by our tests."], "caution": "Some of these results are doubtful; see the notes after them.", "structure": {"cell": {"a": 8.707, "c": 24.529}, "sites": [["Rb", "6b", 0, 0, 0], ["Zr", "12c", 0, 0, 0.1511], ["P", "18e", 0.2848, 0, 0.25], ["O", "36f", 0.0262, 0.2017, 0.9004], ["O", "36f", 0.0548, 0.2143, 0.2009]], "relaxed_in": "r²SCAN", "starting_structure": "a calculated one from the Materials Cloud three-dimensional crystals database, as copied in the data set Massive Atomic Diversity"}, "values": {"host_band_gap_eV": 8.95, "stable_charges": [4, 2, 0, -1, -2], "further_charges_may_be_stable": true, "transition_levels": [{"charges": "+4/+2", "above_valence_band_eV": 3.07, "below_conduction_band_eV": 5.88}, {"charges": "+2/0", "above_valence_band_eV": 3.84, "below_conduction_band_eV": 5.11}, {"charges": "0/-1", "above_valence_band_eV": 6.02, "below_conduction_band_eV": 2.93}, {"charges": "-1/-2", "above_valence_band_eV": 6.78, "below_conduction_band_eV": 2.17}]}, "ground_state": {"method": "r²SCAN", "program": "our DFT code", "energy_above_hull_meV_per_atom": 0, "magnetic_order": "none"}, "notes_on_the_results": {"notes": ["Charges from +4 to −2 were calculated, in a supercell of 108 atoms whose images lie 9.6 Å apart. There, at one mean-value k-point, away from Γ, VASP relaxed 24 defect structures with PBEsol, and then, with r²SCAN, the best at each charge that the defect held. A relaxation stops, often at its first step in the second functional, once it is predicted to gain under 4 meV more in the first or 8 meV in the second, and that gain is counted. One that runs out of steps may have up to 50 meV left. The size correction (after Kumagai and Oba) uses a static permittivity of 9.5 to 9.7 by axis. Of two sites it is on the one that is lowest at a charge of −2, by 0.16 eV in PBEsol. Its other charges were started only there, and on another site its levels may differ.", "VASP then ran DD-RSH-CAM on seven of the defect's structures and on the perfect cell, with the atoms held. Those are the states that were stable in r²SCAN or might become so, and the hybrid hasn't tested any other charge. The valence-band top is the perfect cell's highest level, moved by r²SCAN's step from its k-point to the true top, and the gap of 9.0 eV is DD-RSH-CAM's by our DFT code. DD-RSH-CAM's share of exact exchange falls from 100% at short range to 35% at long range, which is the inverse of the crystal's electronic permittivity, and is half way between at 0.4 Å. Where a band edge is made of d levels whose shell isn't full, DD-RSH-CAM's gap can be far too wide: by 1 to 3 eV in the monoxides from MnO to NiO (Liu et al., 2020, J. Phys.: Condens. Matter 32, 015502). In our tests it is 0.7 eV too wide in TiO₂, whose shell is empty, and in LiCoO₂, whose cobalt has no moment, it is 6.5 eV where HSE06 gives 4.2.", "As the Fermi level rises through the gap, the defect's charge goes from +4 to +2, then 0, then −1, then −2. (+4/+2) lies 3.07 eV above the valence-band top and 5.88 eV below the conduction-band bottom. It takes more than one electron at once (negative U), and there the charge +3 lies 0.56 eV higher. (+2/0) lies 3.84 eV above the valence-band top and 5.11 eV below the conduction-band bottom. It takes more than one electron at once (negative U), and there the charge +1 lies 0.55 eV higher. (0/−1) lies 6.02 eV above the valence-band top and 2.93 eV below the conduction-band bottom. (−1/−2) lies 6.78 eV above the valence-band top and 2.17 eV below the conduction-band bottom.", "Counting from the valence-band top, the study from r²SCAN's energies, in HSE06's gap of 6.3 eV, has (+4/+2) at 1.46 eV; (+2/0) at 2.50 eV; (0/−1) at 4.01 eV; (−1/−2) at 4.72 eV. That puts (+4/+2) 4.87 eV, (+2/0) 3.82 eV, (0/−1) 2.32 eV and (−1/−2) 1.60 eV below HSE06's conduction-band bottom.", "At a charge of −2, it has 1 P at 1.61 Å and 1 Zr at 1.98 Å, where O had 1 P at 1.53 Å and 1 Zr at 2.08 Å, and lies 0.3 Å off the site. At a charge of −1, with one unpaired electron and 76% of the atoms' spin on one C, it has 1 P at 1.67 Å and 1 Zr at 2.09 Å, where O had 1 P at 1.53 Å and 1 Zr at 2.08 Å. At a charge of 0, with two unpaired electrons and 79% of the atoms' spin on one C, it has 1 P at 1.71 Å and 1 Zr at 2.21 Å, where O had 1 P at 1.53 Å and 1 Zr at 2.08 Å. At a charge of +2, it has 1 O at 1.13 Å, where O had 1 P at 1.53 Å and 1 Zr at 2.08 Å (of which 1 Zr is now 2.56 Å away and 1 P is now 3.07 Å away), and lies 0.6 Å off the site, and one P atom has moved 1.9 Å away from the defect's site. At a charge of +4, it has 2 O at 1.20 to 1.41 Å, where O had 1 P at 1.53 Å and 1 Zr at 2.08 Å (of which 1 Zr is now 3.34 Å away and 1 P is now 1.86 Å away), and lies 1.5 Å off the site, and one O atom has moved 1.6 Å off its site.", "At a charge of +2, DD-RSH-CAM leaves a force of 1.7 eV/Å, net of any in the perfect cell, on an atom, so that state might gain up to some tenths of an eV by relaxing.", "No charge more positive than +4 was calculated, though it may reach one, so a level may be missing. Each charge's spin was chosen at a k-point that splits degenerate levels, and in PBEsol unless another came close there, so a higher one may be the true one. Only the nearest neighbours are listed, so longer bonds may be left out."]}, "run_times": {"this_property": ["Our DFT code, r²SCAN DFPT permittivity and Born charges with their ground state (36 atoms, 25 k-points, further k-points of its own for the field's response): 22 s on 16 vCPUs (AMD EPYC).", "Our DFT code, RPA@r²SCAN dielectric matrix at one q-point with its ground state (36 atoms, 1 k-point, 2,240 empty bands, 100 eV screening cutoff): 1.7 min on 16 vCPUs (Intel Xeon).", "Our DFT code, DD-RSH-CAM single point (36 atoms, 16 k-points): 1.9 min on 16 vCPUs (Intel Xeon).", "Our DFT code, DD-RSH-CAM's screened stand-in single point with band energies (36 atoms, 16 k-points, bands at 2 k-points): 3.1 min on 16 vCPUs (Intel Xeon).", "Our DFT code, r²SCAN single point (36 atoms, 25 k-points): 17 s on 4 vCPUs (Intel Xeon).", "Our DFT code, HSE06 single point with band energies (36 atoms, 16 k-points, bands at 2 k-points): 89 s on 16 vCPUs (AMD EPYC).", "Our DFT code, r²SCAN single point with band energies (36 atoms, 50 k-points, bands at 4 k-points): 13 s on 16 vCPUs (Intel Xeon).", "Our DFT code, r²SCAN DFPT Γ-point phonons, permittivity and Born charges with their ground state (36 atoms, 25 k-points, further k-points of its own for the field's response): 81 s on 16 vCPUs (AMD EPYC).", "pydefect, finite-size charge corrections, 33 runs: 2 to 4 s each on 4 vCPUs, summing to 91 s.", "Its runs, timed or not, include those on the perfect crystal, and the semilocal search for the defect's structures."]}}